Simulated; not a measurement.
{"formula": "Gd2CuO4", "space_group": "Cmce", "property": "surface energy and band edges", "of": {"face": "(1 1 1)", "termination": "half a plane of O, with 2 Gd at 0.56 Å beneath it as cut"}, "method": {"name": "r²SCAN on a slab, with HSE06 for the band edges that are marked so", "program": "dft", "known_error": "Magnets with a gap are untested, and on ten faces of other crystals ionisation energies were on average 0.8 eV too low in r²SCAN and 0.4 eV off in HSE06, and up to 1.7 and 1.1 too low."}, "notes": ["The slab was started in the crystal's magnetic order, and no other was tried at the face.", "The band edges are the crystal's own, and leave out the face's states in the gap.", "The moments are sizes, for each element's outermost atoms, however deep those lie. Each is within a sphere whose radius is about 0.4 of its atom's shortest bond, so a change in that bond at the face changes the value by that alone.", "The cut leaves half of one plane on each side, and a face that ends in a whole plane can have very different values.", "The cut breaks 24.6 Gd–O (2.25 to 2.83 Å) and 4.1 Cu–O (1.95 Å) bonds per nm², for the two new faces together.", "The slab's atoms weren't shaken in DFT, so any distortion that orders the orbitals at the face may have been missed. In our tests with a U on six faces whose ions have a choice of orbitals, shaking lowered two surface energies, by 12 and 23%.", "The slab is bare and stoichiometric. A learned potential (PET-OMat, with Tb for Gd) chose its cut and starting positions, from which r²SCAN relaxed it, with its middle held. A reconstruction may have been missed.", "The remaining notes are on the crystal's structure and ground state.", "r²SCAN can choose the wrong magnetic order, or give one to a crystal that really has none."], "caution": "Some of these results are doubtful; see the notes after them.", "values": {"surface_energy_J_per_m2": 1.19, "ionisation_energy_eV": 4.76, "electron_affinity_eV": 4.24, "ionisation_energy_hse06_eV": 5.83, "electron_affinity_hse06_eV": 3.2, "gap_at_face_eV": 0.11, "filled_surface_states_above_valence_top_eV": 0.41, "tensile_surface_stress_averaged_over_directions_N_per_m": 0.8, "outer_atoms_move_out_from_slab_middle_A": {"O": -0.2}, "moment_within_spheres_of_topmost_atoms_μB": {"Gd": 6.82, "Cu": 0.48}, "their_moment_within_spheres_in_the_crystal_μB": {"Gd": 6.84, "Cu": 0.49}}, "structure": {"cell": {"a": 11.949, "b": 5.494, "c": 5.493}, "sites": [["Gd", "8d", 0.3487, 0, 0], ["Cu", "4a", 0, 0, 0], ["O", "8e", 0.25, 0.2428, 0.25], ["O", "8f", 0, 0.2193, 0.7198]], "relaxed_in": "r²SCAN", "starting_structure": "a calculated one from the Open Quantum Materials Database", "slab": {"atoms": 140, "thickness_A": 18.5, "surface_cell": {"a": 7.77, "b": 13.15, "gamma": 107.2}}}, "ground_state": {"method": "r²SCAN", "program": "dft", "energy_above_hull_meV_per_atom": 0, "magnetic_order": "antiferromagnetic"}, "notes_on_the_results": {"notes": ["Relaxing forms new Cu–O bonds of 1.94 Å in place of severed ones.", "It moves O atoms by up to 2.2 Å, so the values are of a face that has rearranged, and may no longer end as it was cut.", "Another cut of this face gives 1.19 J/m², as the mean of its two sides.", "The remaining notes are on the crystal's structure and ground state.", "Without a U, the gap in r²SCAN of a compound with moments on an open d shell can be several times too narrow."]}, "run_times": {"this_property": ["The learned potential PET-OMat, first guess at the structure, which DFT may not use (14 atoms): 8 s on 4 vCPUs (Intel Xeon).", "The learned potential PET-OMat, screening and relaxations of candidate slabs, 3 runs (at most 96 atoms): from 66 s (1 face) to 5.5 min (14 faces) on 16 vCPUs (AMD EPYC), summing to 9.5 min.", "r²SCAN relaxation in a fixed cell, 8 runs (spin-polarised, cell with vacuum): from 60 s (28 atoms, 25 k-points, 5 steps) to 5.4 min (140 atoms, 6 k-points, 5 steps) on 16 vCPUs (AMD EPYC), summing to 22 min.", "r²SCAN single point, 16 runs (spin-polarised): from 23 s (14 atoms, 6×6×6 k-mesh) to 11 min (140 atoms, 12 k-points, cell with vacuum) on 16 vCPUs (AMD EPYC), summing to 35 min.", "r²SCAN single point (28 atoms, 9 k-points, spin-polarised, cell with vacuum): 47 s on 4 vCPUs (AMD EPYC).", "r²SCAN single point with band energies, 5 runs (spin-polarised): from 21 s (14 atoms, 162 k-points, bands at 1 k-point) to 17 min (140 atoms, 12 k-points, bands at 17 k-points, cell with vacuum) on 16 vCPUs (AMD EPYC), summing to 32 min.", "r²SCAN single point with band energies (14 atoms, 36 k-points, bands at 1 k-point, spin-polarised): 18 s on 4 vCPUs (AMD EPYC).", "HSE06 single point with band energies (14 atoms, 36 k-points, bands at 5 k-points, spin-polarised): 68 s on 16 vCPUs (AMD EPYC).", "HSE06 single point, 3 runs (spin-polarised, cell with vacuum): from 2.0 min (28 atoms, 9 k-points) to 7.5 min (56 atoms, 6 k-points) on 16 vCPUs (AMD EPYC), summing to 12 min.", "HSE06 single point (84 atoms, 6 k-points, spin-polarised, cell with vacuum): 8.8 min on 32 vCPUs (Intel Xeon).", "Together these used 34 vCPU-hours.", "These runs were for 4 cuts of its faces together."]}}